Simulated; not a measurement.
{"formula": "Na3AuO", "space_group": "Pm-3m", "property": "relaxed structure and formation energy", "method": {"name": "r²SCAN", "program": "our DFT code", "known_error": "On compounds other than oxides and halides in our tests, it missed measured formation enthalpies by 0.06 eV per atom and volumes by 1.6% on average. Its competing phases and elements may have used any of our builds. Put on one zero, their energies agreed within 0.13 meV per atom in nine of ten, but about one magnetic run in fifty ended in another state."}, "notes": ["A learned potential took the relaxation's first steps, and DFT finished it. No distortion of lower symmetry was looked for, except any that an order of spins or orbitals brings, so the crystal may be unstable against one.", "The values with spin–orbit coupling rest on a further run, with no atom moved. All the others leave it out. In our tests on six compounds, our DFT code and VASP differed by 0.01 eV per atom on average in the coupling's effect on the formation energy.", "The hull is built from a list of measured and predicted phases of these elements, in the same method. Most of those were relaxed by a learned potential and then loosely by DFT, which in a few left the potential's cell as it was.", "In our tests the cohesive energies of 22 transition metals missed by 0.4 eV per atom on average, and a compound carries its elements' errors in proportion.", "The formation energy is relative to bcc Na, fcc Au and O₂ molecules.", "Our list of phases has no other structure of this formula, so none was compared.", "In our tests on compounds of Rh, Ir, Pd, Pt or Au with oxygen or a halogen, the gap in r²SCAN was typically 30 to 50% narrower than HSE06's, which may itself be too wide."], "structure": {"cell": {"a": 4.54}, "sites": [["Na", "3c", 0, 0.5, 0.5], ["Au", "1a", 0, 0, 0], ["O", "1b", 0.5, 0.5, 0.5]], "relaxed_in": "r²SCAN", "before_relaxation": {"source": "a calculated one from the Alexandria database", "space_group": "Pm-3m", "cell": {"a": 4.619}, "sites": [["Na", "3c", 0, 0.5, 0.5], ["Au", "1a", 0, 0, 0], ["O", "1b", 0.5, 0.5, 0.5]]}}, "values": {"formation_energy_eV_per_atom": -0.917, "energy_above_hull_meV_per_atom": 37, "cohesive_energy_eV_per_atom": 2.82, "band_gap_eV": 1.36, "gap_is_direct": true, "least_direct_gap_eV": 1.36, "density_g_per_cm3": 5.0, "volume_Å3_per_atom": 18.72, "magnetic_order": "none", "formation_energy_with_spin_orbit_eV_per_atom": -0.892, "band_gap_with_spin_orbit_eV": 1.31, "least_direct_gap_with_spin_orbit_eV": 1.31, "dimensions_of_bonding": 3, "is_polar": false, "nearest_neighbours_Å": {"Na–O": 2.27, "Na–Au": 3.21}, "neighbours": {"Na": "2 O at 2.27 Å (180° apart), 8 Na at 3.21 Å and 4 Au at 3.21 Å", "Au": "12 Na at 3.21 Å [cuboctahedron]", "O": "6 Na at 2.27 Å [ONa₆ octahedron]"}, "lowest_mixture_of_other_formulas": [{"formula": "Na2O", "space_group": "Fm-3m", "share_of_atoms": 0.6, "formation_energy_eV_per_atom": -1.356, "structure_is_from": "the Materials Project"}, {"formula": "NaAu", "space_group": "P6_3/mmc", "share_of_atoms": 0.4, "formation_energy_eV_per_atom": -0.351, "structure_is_from": "Alexandria"}], "energy_above_that_mixture_meV_per_atom": 37}, "notes_on_the_results": {"notes": ["The relaxed crystal is itself among the listed phases, one built by analogy with a form of K₃AuO.", "No moments survive from a start with parallel spins.", "The band gap is direct, at X."]}, "run_times": {"relaxation_and_ground_state": ["The learned potential PET-MAD, first guess at the structure, which DFT may not use (5 atoms): 9 s on 4 vCPUs (Intel Xeon).", "Our DFT code, r²SCAN single point, 3 runs (5 atoms): from 4 s (54 k-points) to 8 s (5×5×5 k-mesh, spin-polarised) on 4 vCPUs (Intel Xeon), summing to 19 s.", "Our DFT code, r²SCAN relaxation (5 atoms, 5×5×5 k-mesh, 5 steps): 8 s on 4 vCPUs (Intel Xeon).", "Our DFT code, r²SCAN single point with band energies, 2 runs (5 atoms, 5×5×5 k-mesh): 5 s (bands at 15 k-points) and 7 s (bands at 52 k-points) on 4 vCPUs (Intel Xeon).", "Our DFT code, r²SCAN+SOC single point with band energies (5 atoms, 54 k-points, bands at 7 k-points): 6 s on 4 vCPUs (Intel Xeon).", "Together these used 3.6 vCPU-minutes."]}}